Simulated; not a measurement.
{"formula": "Sr2InAlSe5", "space_group": "Cmc2_1", "property": "Bader charges", "method": {"name": "r²SCAN+rVV10, with Bader's analysis of the density", "program": "our DFT code", "known_error": "In our tests on over 100 crystals, our DFT code's and VASP's mean charges of an element differed by 0.01 e in the median, and by about 0.3 e at most, in perchlorates, where our DFT code's match a calculation with all the electrons."}, "notes": ["Sites are numbered by element in the order of the structure's list, and are given only where an element's atoms differ by 0.05 e or more.", "A Bader charge is not an oxidation state: in a salt it's usually smaller, and in an alloy it also counts how the atoms share the space.", "Our own script averages the atoms' charges, and gives any maximum of the density on a bond between two like atoms of a non-metal or metalloid to those atoms.", "The remaining notes are on the crystal's structure and ground state.", "The gap in r²SCAN+rVV10 is typically 20 to 30% too narrow, by our tests."], "values": {"mean_charges_e": {"Sr": 1.52, "In": 1.23, "Al": 2.22, "Se": -1.3}, "charges_of_unlike_sites_e": {"Se1": -1.47, "Se2": -1.1, "Se3": -1.23, "Se4": -1.22, "Se5": -1.48}, "mean_basin_volumes_Å3": {"Sr": 19.3, "In": 17.3, "Al": 6.2, "Se": 34.6}}, "structure": {"cell": {"a": 4.02, "b": 18.739, "c": 12.497}, "sites": [["Sr", "4a", 0, 0.1129, 0], ["Sr", "4a", 0, 0.121, 0.3714], ["In", "4a", 0, 0.2202, 0.6518], ["Al", "4a", 0, 0.437, 0.2374], ["Se", "4a", 0, 0.0467, 0.6304], ["Se", "4a", 0, 0.2837, 1.005], ["Se", "4a", 0, 0.3147, 0.3003], ["Se", "4a", 0, 0.3581, 0.6825], ["Se", "4a", 0, 0.4971, 0.4015]], "relaxed_in": "r²SCAN+rVV10", "starting_structure": "a calculated one from the Alexandria database"}, "ground_state": {"method": "r²SCAN+rVV10", "program": "our DFT code", "energy_above_hull_meV_per_atom": 21, "magnetic_order": "none"}, "run_times": {"this_property": ["Our DFT code, r²SCAN+rVV10 single point with Bader charges (18 atoms, 80 k-points): 24 s on 16 vCPUs (AMD EPYC)."]}}